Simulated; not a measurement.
{"formula": "C10H8CoN2O6V2", "space_group": "P-1", "property": "electric field gradients and quadrupole couplings", "method": {"name": "r²SCAN+rVV10", "program": "dft", "known_error": "In our tests on 74 crystals, none a known magnet or with a U, 83 quadrupole couplings lay typically 10% from the measured ones, but small ones can be far off, and in four salts with nearly degenerate d orbitals Fe's Mössbauer splittings were mostly 1.6 to 3 times too large."}, "notes": ["The gradients are for atoms at rest. Vzz is the tensor's principal value of largest size. A coupling is the size of eQVzz/h, for the isotope's tabulated quadrupole moment Q (Stone, IAEA, INDC(NDS)-0833, 2021). A site's number counts its element's sites in the structure's order.", "The gradients are those of the magnetic state, whose order, uneven filling of the orbitals or slight distortion can give a site a gradient or an asymmetry that the structure's symmetry forbids. Where it makes a site's atoms differ, the largest is given. An NQR line leaves out the hyperfine field of that order, which would split it.", "Our tests had no ²H, and no ¹⁴N in a molecule. Where water or a CH₃, NH₃ or NH₄ group turns, a measured coupling is an average, and can be far smaller.", "The remaining notes are on the crystal's structure and ground state.", "Without a U, the gap in r²SCAN+rVV10 of a compound with moments on an open d shell can be several times too narrow.", "r²SCAN+rVV10 can choose the wrong magnetic order, or give one to a crystal that really has none."], "caution": "Some of these results are doubtful; see the notes after them.", "values": {"sites": {"N1": {"Vzz_1e21_V_per_m2": -7.06, "asymmetry": 0.23, "isotope": "14N", "quadrupole_coupling_size_MHz": 3.49, "highest_NQR_line_MHz": 2.82}, "N2": {"Vzz_1e21_V_per_m2": -6.65, "asymmetry": 0.2, "isotope": "14N", "quadrupole_coupling_size_MHz": 3.29, "highest_NQR_line_MHz": 2.63}, "H1": {"Vzz_1e21_V_per_m2": 2.81, "asymmetry": 0.07, "isotope": "2H", "quadrupole_coupling_size_MHz": 0.195, "highest_NQR_line_MHz": 0.149}, "H2": {"Vzz_1e21_V_per_m2": 2.88, "asymmetry": 0.07, "isotope": "2H", "quadrupole_coupling_size_MHz": 0.199, "highest_NQR_line_MHz": 0.153}, "H3": {"Vzz_1e21_V_per_m2": 2.78, "asymmetry": 0.08, "isotope": "2H", "quadrupole_coupling_size_MHz": 0.192, "highest_NQR_line_MHz": 0.148}, "H4": {"Vzz_1e21_V_per_m2": 2.69, "asymmetry": 0.06, "isotope": "2H", "quadrupole_coupling_size_MHz": 0.186, "highest_NQR_line_MHz": 0.142}, "H5": {"Vzz_1e21_V_per_m2": 2.81, "asymmetry": 0.07, "isotope": "2H", "quadrupole_coupling_size_MHz": 0.194, "highest_NQR_line_MHz": 0.149}, "H6": {"Vzz_1e21_V_per_m2": 2.83, "asymmetry": 0.07, "isotope": "2H", "quadrupole_coupling_size_MHz": 0.196, "highest_NQR_line_MHz": 0.15}, "H7": {"Vzz_1e21_V_per_m2": 2.89, "asymmetry": 0.07, "isotope": "2H", "quadrupole_coupling_size_MHz": 0.199, "highest_NQR_line_MHz": 0.153}, "H8": {"Vzz_1e21_V_per_m2": 2.83, "asymmetry": 0.06, "isotope": "2H", "quadrupole_coupling_size_MHz": 0.195, "highest_NQR_line_MHz": 0.15}, "Co": {"Vzz_1e21_V_per_m2": -14.5, "asymmetry": 0.18, "isotope": "59Co", "quadrupole_coupling_size_MHz": 147, "highest_NQR_line_MHz": 31.4}, "V1": {"Vzz_1e21_V_per_m2": 1.8, "asymmetry": 0.82, "Vzz_axis": "at 84° to its shortest bond (to O)", "isotope": "51V", "quadrupole_coupling_size_MHz": 2.27, "highest_NQR_line_MHz": 0.451}, "V2": {"Vzz_1e21_V_per_m2": -3.65, "asymmetry": 0.31, "Vzz_axis": "at 22° to its shortest bond (to O)", "isotope": "51V", "quadrupole_coupling_size_MHz": 4.59, "highest_NQR_line_MHz": 0.974}, "C1": {"Vzz_1e21_V_per_m2": 3.01, "asymmetry": 0.8}, "C2": {"Vzz_1e21_V_per_m2": 3.05, "asymmetry": 0.79}, "C3": {"Vzz_1e21_V_per_m2": 3.08, "asymmetry": 0.15}, "C4": {"Vzz_1e21_V_per_m2": 2.87, "asymmetry": 0.1}, "C5": {"Vzz_1e21_V_per_m2": 3.43, "asymmetry": 0.31}, "C6": {"Vzz_1e21_V_per_m2": 2.93, "asymmetry": 0.87}, "C7": {"Vzz_1e21_V_per_m2": 3.1, "asymmetry": 0.09}, "C8": {"Vzz_1e21_V_per_m2": 3.39, "asymmetry": 0.31}, "C9": {"Vzz_1e21_V_per_m2": 2.97, "asymmetry": 0.1}, "C10": {"Vzz_1e21_V_per_m2": 3.13, "asymmetry": 0.85}, "O1": {"Vzz_1e21_V_per_m2": 2.09, "asymmetry": 0.34, "isotope": "17O", "quadrupole_coupling_size_MHz": 1.29, "highest_NQR_line_MHz": 0.38}, "O2": {"Vzz_1e21_V_per_m2": 3.14, "asymmetry": 0.48, "isotope": "17O", "quadrupole_coupling_size_MHz": 1.95, "highest_NQR_line_MHz": 0.56}, "O3": {"Vzz_1e21_V_per_m2": -4.45, "asymmetry": 0.47, "isotope": "17O", "quadrupole_coupling_size_MHz": 2.76, "highest_NQR_line_MHz": 0.795}, "O4": {"Vzz_1e21_V_per_m2": 3.57, "asymmetry": 0.44, "isotope": "17O", "quadrupole_coupling_size_MHz": 2.21, "highest_NQR_line_MHz": 0.641}, "O5": {"Vzz_1e21_V_per_m2": -2.22, "asymmetry": 0.55, "isotope": "17O", "quadrupole_coupling_size_MHz": 1.37, "highest_NQR_line_MHz": 0.391}, "O6": {"Vzz_1e21_V_per_m2": 3.95, "asymmetry": 0.45, "isotope": "17O", "quadrupole_coupling_size_MHz": 2.44, "highest_NQR_line_MHz": 0.707}}}, "structure": {"cell": {"a": 8.015, "b": 8.467, "c": 9.915, "alpha": 87.03, "beta": 77.16, "gamma": 75.8}, "sites": [["N", "2i", 0.0154, 0.3492, 0.2532], ["N", "2i", 0.3378, 0.6626, 0.3621], ["H", "2i", 0.022, 0.1118, 0.2117], ["H", "2i", 0.028, 0.5865, 0.2751], ["H", "2i", 0.2266, 0.9024, 0.3224], ["H", "2i", 0.2513, 0.0913, 0.9944], ["H", "2i", 0.2563, 0.5883, 0.0632], ["H", "2i", 0.3074, 0.586, 0.83], ["H", "2i", 0.4437, 0.9141, 0.1017], ["H", "2i", 0.4672, 0.4249, 0.3856], ["Co", "2i", 0.1644, 0.6596, 0.5509], ["V", "2i", 0.2287, 0.2246, 0.5292], ["V", "2i", 0.3772, 0.9095, 0.7028], ["C", "2i", 0.0791, 0.2139, 0.1752], ["C", "2i", 0.0804, 0.479, 0.2104], ["C", "2i", 0.208, 0.2028, 0.0549], ["C", "2i", 0.2083, 0.4793, 0.0912], ["C", "2i", 0.2763, 0.3381, 0.011], ["C", "2i", 0.3319, 0.7972, 0.2836], ["C", "2i", 0.4082, 0.4748, 0.8021], ["C", "2i", 0.412, 0.3355, 0.8836], ["C", "2i", 0.4537, 0.803, 0.1614], ["C", "2i", 0.4663, 0.5301, 0.319], ["O", "2i", 0.0356, 0.1992, 0.5119], ["O", "2i", 0.2134, 0.423, 0.5452], ["O", "2i", 0.2697, 0.8004, 0.6331], ["O", "2i", 0.2834, 0.1224, 0.6799], ["O", "2i", 0.3582, 0.868, 0.8652], ["O", "2i", 0.3929, 0.1416, 0.3833]], "relaxed_in": "r²SCAN+rVV10", "starting_structure": "a measured one from the Crystallography Open Database"}, "ground_state": {"method": "r²SCAN+rVV10", "program": "dft", "energy_above_hull_meV_per_atom": 177, "magnetic_order": "antiferromagnetic"}, "notes_on_the_results": {"notes": ["By Löwdin's projections, V1's d orbitals hold 3.27 electrons, and dxy + dx²−y² − (dxz + dyz)/2 − dz² is +0.12, with z along the axis of Vzz; V2's d orbitals hold 3.29 electrons, and dxy + dx²−y² − (dxz + dyz)/2 − dz² is −0.23, with z along the axis of Vzz. These counts move charge from anions to cations, so they compare only between sites with like neighbours, and to about 0.03 electron. A positive imbalance makes Vzz more positive, but uneven p orbitals, which aren't counted, often outweigh it.", "Where the asymmetry is near 1, Vzz's sign and axis say little."]}, "run_times": {"this_property": ["r²SCAN+rVV10 single point with electric field gradients (58 atoms, 80 k-points, spin-polarised): 5.4 min on 16 vCPUs (AMD EPYC).", "r²SCAN+rVV10 single point (58 atoms, 80 k-points, spin-polarised): 8.9 min on 16 vCPUs (AMD EPYC).", "Together these used 3.8 vCPU-hours."]}}